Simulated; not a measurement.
{"formula": "FeOTe", "space_group": "Pmma", "property": "relaxed structure and formation energy", "method": {"name": "r²SCAN+rVV10", "program": "dft", "known_error": "On layered crystals in our tests, it missed measured formation enthalpies by 0.08 eV per atom and volumes by 1.9% on average. Its competing phases and elements may have used any of our builds. Put on one zero, their energies agreed within 0.13 meV per atom in nine of ten, but about one magnetic run in fifty ended in another state."}, "notes": ["The values with spin–orbit coupling rest on a further run, with no atom moved and the spins started along c. All the others leave it out.", "The hull is built from a list of measured and predicted phases of these elements, in the same method. Most of those were relaxed by a learned potential and then loosely by DFT, which in a few left the potential's cell as it was.", "In our tests the cohesive energies of 22 transition metals missed by 0.4 eV per atom on average, and a compound carries its elements' errors in proportion.", "The states at the Fermi level are averaged over about 0.1 eV.", "Without a U, r²SCAN+rVV10 can turn an insulating oxide or halide with moments into a metal.", "r²SCAN+rVV10 can give a metal moments that are too large, or that the real one lacks, and can choose the wrong order."], "caution": "Some of these results are doubtful; see the notes after them.", "values": {"formation_energy_eV_per_atom": -0.788, "energy_above_hull_meV_per_atom": 217, "cohesive_energy_eV_per_atom": 4.21, "band_gap_eV": 0.0, "states_at_fermi_level_per_eV_per_atom": 0.57, "unenhanced_sommerfeld_coefficient_mJ_per_K2_per_mol_of_atoms": 1.35, "density_g_per_cm3": 6.6, "volume_Å3_per_atom": 16.72, "magnetic_order": "antiferromagnetic", "kind_of_order_is_decided_in_this_method": false, "net_moment_μB_per_formula_unit": 0.0, "formation_energy_with_spin_orbit_eV_per_atom": -0.784, "band_gap_with_spin_orbit_eV": 0.0, "states_at_fermi_level_with_spin_orbit_per_eV_per_atom": 0.58, "dimensions_of_bonding": 3, "is_polar": false, "nearest_neighbours_Å": {"Fe–O": 1.95, "Fe–Te": 2.9}, "neighbours": {"Fe": "4 O (2 at 1.95 and 2 at 2.22 Å, the nearest two 180° apart) and 2 Te at 2.90 Å [FeO₄Te₂ octahedron, uneven bonds]", "O": "4 Fe (2 at 1.95 and 2 at 2.22 Å, the nearest two 180° apart)", "Te": "2 Fe at 2.90 Å and 4 Te (2 at 2.95 and 2 at 2.96 Å)"}, "shortest_distances_of_other_pairs_Å": {"Fe–Fe": 2.94}, "lowest_mixture_of_other_formulas": [{"formula": "Fe3O4", "space_group": "Fd-3m", "share_of_atoms": 0.583, "formation_energy_eV_per_atom": -1.677, "structure_is_from": "the Materials Project"}, {"formula": "FeTe2", "space_group": "Pnnm", "share_of_atoms": 0.25, "formation_energy_eV_per_atom": -0.103, "structure_is_from": "the Materials Project"}, {"formula": "Te", "share_of_atoms": 0.167}], "energy_above_that_mixture_meV_per_atom": 217}, "structure": {"cell": {"a": 4.439, "b": 5.799, "c": 3.898}, "sites": [["Fe", "2e", 0.25, 0, 0.2469], ["O", "2e", 0.25, 0, 0.7474], ["Te", "2f", 0.25, 0.5, 0.2504]], "relaxed_in": "r²SCAN+rVV10", "before_relaxation": {"source": "a calculated one, made by putting other elements into a structure from the Materials Project or the Crystallography Open Database and relaxing it with the learned potential PET-OMat", "space_group": "P4/nmm", "origin_choice": 2, "cell": {"a": 4.093, "c": 8.204}, "sites": [["Fe", "2c", 0.25, 0.25, 0.0098], ["O", "2a", 0.75, 0.25, 0], ["Te", "2c", 0.25, 0.25, 0.5495]]}}, "notes_on_the_results": {"notes": ["DFT reaches this structure both by itself and after a learned potential has taken the relaxation's first steps. Its relaxation looked for no distortion of lower symmetry, except any that an order of spins or orbitals brings. A separate calculation of its harmonic phonons, in the same method, gave an imaginary mode. That may mean that the crystal would distort at 0 K, but in a metal or a magnet it can also be only an error of that calculation. These values are for the structure as given.", "The crystal's structure is within 0.1 Å of space group Cmmm.", "The crystal's relaxation began in space group P4/nmm with 6 atoms in the primitive cell, and didn't keep that symmetry.", "Through its 4 O and 2 Te, Fe shares edges with 4 Fe, and corners with 6 Fe (Fe–O/Te–Fe 179 to 180°).", "The formation energy is relative to ferromagnetic bcc Fe, O₂ molecules and trigonal Te.", "Another structure of this formula, one from Alexandria in space group Pm, lies 73 meV per atom below the crystal. That structure has a formation energy of −0.861 eV per atom and 17.9 Å³ per atom, and is listed with 6 atoms in its primitive cell. On its own mesh of k-points, that structure's gap is zero in r²SCAN+rVV10 (a full calculation may find another magnetic order, and a gap that differs by about 1 eV).", "Against the structure on which the magnetic orders were first compared, the lowest one's relaxation strains the crystal by up to 7.1%.", "The magnetic order is in doubt, since the runs that ranked the orders may have filled the orbitals differently."]}, "run_times": {"relaxation_and_ground_state": ["r²SCAN+rVV10 single point, 14 runs: from 5 s (6 atoms, 294 k-points, light settings) to 16 s (12 atoms, 144 k-points, spin-polarised, light settings) on 4 vCPUs (AMD EPYC), summing to 2.4 min.", "r²SCAN+rVV10 single point, 10 runs (spin-polarised): from 6 s (12 atoms, 147 k-points, light settings) to 12 s (24 atoms, 108 k-points, light settings) on 16 vCPUs (AMD EPYC), summing to 78 s.", "r²SCAN+rVV10 relaxation, 10 runs (spin-polarised): from 9 s (6 atoms, 392 k-points, 6 steps) to 71 s (24 atoms, 216 k-points, 8 steps) on 16 vCPUs (AMD EPYC), summing to 4.3 min.", "r²SCAN+rVV10 relaxation, 2 runs (6 atoms, spin-polarised): 14 s (150 k-points, 6 steps) and 19 s (100 k-points, 9 steps) on 4 vCPUs (AMD EPYC).", "r²SCAN+rVV10 single point, 3 runs (spin-polarised, light settings): from 13 s (6 atoms, 294 k-points) to 25 s (6 atoms, 216 k-points) on 4 vCPUs (AMD EPYC), summing to 60 s.", "r²SCAN+rVV10 single point with band energies (12 atoms, 432 k-points, bands at 276 k-points, spin-polarised): 29 s on 16 vCPUs (AMD EPYC).", "r²SCAN+rVV10 single point with density of states (12 atoms, 120 k-points, 960-point k-mesh for the density of states, spin-polarised): 20 s on 16 vCPUs (AMD EPYC).", "r²SCAN+rVV10+SOC single point with density of states (12 atoms, 120 k-points, 960-point k-mesh for the density of states): 5.0 min on 16 vCPUs (AMD EPYC).", "Together these used 3.3 vCPU-hours."]}}